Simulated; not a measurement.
{"formula": "RhV4S8", "space_group": "P-1", "property": "magnetic ground state among collinear orders", "method": {"name": "r²SCAN", "program": "dft", "known_error": "On metals of V to Ni other than oxides and halides in our tests, it told rightly whether a magnet has a net moment or is an antiferromagnet in 82 of 96, made strong magnets' net moments 14% too large on average, and gave moments to 13 of 22 that have no magnetic order. Its competing phases and elements may have used any of our builds. Put on one zero, their energies agreed within 0.13 meV per atom in nine of ten, but about one magnetic run in fifty ended in another state."}, "notes": ["The moments are spins alone, and a site's is that within a sphere whose radius is about 0.4 of its atom's shortest bond.", "A label such as V1 counts that element's sites, in the structure's order.", "Plain r²SCAN's moments in the antiferromagnetic metals that we tested were about right where the measured ones are large, but 1 to 2 μB too high where those are about 2 μB or less. Plain r²SCAN also gives moments, small or large, to many metals that have no magnetic order."], "caution": "Some of these results are doubtful; see the notes after them.", "values": {"magnetic_order": "antiferromagnetic", "kind_of_order_is_decided_in_this_method": true, "net_moment_μB_per_formula_unit": 0.0, "site_moments_μB": {"V1": [1.41, -1.41], "V2": [1.41, -1.41], "S4": [0.03, -0.03], "S2": [0.09, -0.09], "S3": [0.03, -0.03], "S1": [0.04, -0.04]}, "list_of_orders": [{"order": "spins opposed in none of the V–V pairs at 2.98 Å, none at 3.16 Å, all at 3.44 Å and none at 5.36 Å", "energy_meV_per_magnetic_atom": -14.9}, {"order": "the ground state's order (spins opposed in none of the V–V pairs at 2.98 Å, none at 3.16 Å, half at 3.44 Å and all at 5.36 Å)", "energy_meV_per_magnetic_atom": -9.7}, {"order": "spins opposed in none of the V–V pairs at 2.98 Å, none at 3.16 Å, all at 3.44 Å and all at 5.36 Å", "energy_meV_per_magnetic_atom": -6.9}, {"order": "parallel spins", "energy_meV_per_magnetic_atom": 0}, {"order": "spins opposed in all of the V–V pairs at 2.98 Å, half at 3.16 Å, all at 3.44 Å and all at 5.36 Å", "energy_meV_per_magnetic_atom": 34}]}, "structure": {"cell": {"a": 6.446, "b": 6.558, "c": 6.759, "alpha": 104.55, "beta": 106.05, "gamma": 116.4}, "sites": [["Rh", "1a", 0, 0, 0], ["V", "2i", 0.2121, 0.7058, 0.4834], ["V", "2i", 0.2365, 0.7217, 0.9772], ["S", "2i", 0.2138, 0.4492, 0.1692], ["S", "2i", 0.2186, 0.4478, 0.6657], ["S", "2i", 0.2856, 0.027, 0.8274], ["S", "2i", 0.3049, 0.0186, 0.3218]], "relaxed_in": "r²SCAN", "starting_structure": "a calculated one from the Alexandria database"}, "ground_state": {"method": "r²SCAN", "program": "dft", "energy_above_hull_meV_per_atom": 18}, "notes_on_the_results": {"notes": ["By their coarse meshes of k-points, the list's energies can be several meV off.", "The crystal's relaxation began in space group C2/m with 13 atoms in the primitive cell, and didn't keep that symmetry.", "Spins are parallel out to 3.27 Å, and opposed in all of the V2–V2 pairs at 3.31 Å and in all of the V1–V2 pairs at 3.49 Å. The spins form (0 1 −1) layers 2.5 to 2.7 Å apart, two up and two down.", "This is the lowest state found from 32 collinear starts. The list's distances and energies, per V, are from rougher runs with fewer k-points, on one structure close to the final one. With the two compared states relaxed and with the full k-points, this state lies 17.5 meV per V below parallel spins. The order that is lowest in the list ends 11.3 meV per V above this one. The list leaves out further states, from +4.1 up.", "The ground state's bands, in r²SCAN, touch or overlap only slightly, and that functional can close a real gap."]}}